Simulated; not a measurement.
{"material": "amorphous Si₀.₆Zr₀.₄O₁.₄₅N₀.₃₆ on GaN", "family": "amorphous insulators on GaN and silicon carbide", "design": {"channel": "GaN", "host": "Si", "guest": "Zr", "share": 0.4, "nitrogen": 0.2}, "what": "one periodic stack of amorphous Si₀.₆Zr₀.₄O₁.₄₅N₀.₃₆ and GaN(0001), with two interfaces", "formula": "Ga120Zr16H18N136O65Si24", "method": "Quenched from the melt with the learned potential PET-MAD, and partly relaxed in r²SCAN with the channel's inner planes held. The barriers use this stack's line-up, HSE06 edges for the channel, and dielectric-dependent PBE0 edges for the vibrating glass. The channel is two mirrored halves, whose backs are capped with hydrogen and face each other across a gap.", "check_against_measurements": {"summary": "Barriers for holes were compared with 18 photoemission values from three groups, mostly of simple oxides on GaN. A change of insulator within one group's values was 0.63 eV off, against 1.03 eV for predicting no change, but among the metal oxides alone it was hardly better than predicting no change. Barriers for electrons failed the same check (1.6 eV off, no better than no change), and oxynitrides, the interface's own dipole and the other properties are unchecked.", "properties": {"barrier for holes": {"bar": "missed, with an error in a change of 0.63 eV, where 0.5 was allowed and predicting no change gives 1.03", "least_change_taken_as_resolved": "0.65 eV"}}, "failed": {"barrier for electrons": "an error in a change of 1.63 eV, against a bar of 0.50 and 1.60 for predicting no change"}}, "known_limit": "Against 12 measured cases on GaN and SiC, ten of this method's conduction edges were within about 0.8 eV, as often high as low. MgO's was about 3 eV too low, and that of an oxide of Al and Ti 1.5 eV too high. So a change in the barrier for electrons between insulators was no better than predicting none.", "caveats": ["By our own rule, a cell is partly crystallised if its cations' strongest Bragg peak is over half a perfect crystal's. Glassy ones have 0.15 to 0.4 of it, and some lie between.", "The hybrid's gaps of these glasses can miss those of real films by about 2 eV either way. Silica's is 9.9 eV against a measured 8.9 (Afanas'ev and Stesmans, 2000), and MgO's barriers on GaN are 2.3 eV for holes and 0.1 for electrons, against a measured 1.2 and 2.8 (Supardan and colleagues, 2019)."], "against_photoemission": "This very pair wasn't compared. In the check's SiO₂ on GaN, the barrier for holes is within 0.1 eV of the median of 2 series of measurements (whose values span 1.2 eV). Nitrogen moves the valence edge, and this design may miss by another amount.", "quench_ps": 13.8, "partly_crystallised": false, "strongest_bragg_peak_of_the_cations": 0.194, "barriers_ev": {"electrons": 2.2, "holes": 0.527}, "r2scan_gap_at_one_k_point_ev": 1.707, "largest_force_left_ev_angstrom": 0.116, "structure_from_learned_potential": {"lattice_angstrom": [[9.567, 5.524, 0.0], [-9.567, 5.524, 0.0], [0.0, 0.0, 45.375]], "sites_fractional": [["Ga", 0.0029, 0.5046, 0.6158], ["Ga", 0.1758, 0.8369, 0.6185], ["Ga", 0.0094, 0.0076, 0.6141], ["Ga", 0.1663, 0.338, 0.6187], ["Ga", 0.3325, 0.6667, 0.618], ["Ga", 0.3334, 0.1658, 0.6202], ["Ga", 0.5029, 0.5019, 0.6213], ["Ga", 0.6733, 0.8376, 0.6177], ["Ga", 0.5038, 0.9964, 0.6207], ["Ga", 0.6692, 0.3433, 0.6141], ["Ga", 0.8474, 0.6762, 0.6217], ["Ga", 0.8381, 0.1678, 0.6137], ["N", 0.1694, 0.669, 0.6027], ["N", 0.3415, 0.005, 0.6046], ["N", 0.1739, 0.1753, 0.6039], ["N", 0.3379, 0.502, 0.6056], ["N", 0.5041, 0.8305, 0.6039], ["N", 0.4966, 0.335, 0.6045], ["N", 0.6733, 0.6676, 0.6073], ["N", 0.8394, 0.002, 0.6022], ["N", 0.6682, 0.1693, 0.6052], ["N", 0.8383, 0.5099, 0.6031], ["N", 0.0092, 0.8403, 0.6042], ["N", 0.0014, 0.3362, 0.6023], ["Ga", 0.1675, 0.6675, 0.5604], ["Ga", 0.3346, 0.0008, 0.5617], ["Ga", 0.1688, 0.1688, 0.5608], ["Ga", 0.3346, 0.5007, 0.5618], ["Ga", 0.5002, 0.8329, 0.5611], ["Ga", 0.4978, 0.3334, 0.5612], ["Ga", 0.6677, 0.6659, 0.5625], ["Ga", 0.8336, 0.9994, 0.5595], ["Ga", 0.6653, 0.1658, 0.5609], ["Ga", 0.8348, 0.5026, 0.5605], ["Ga", 0.0011, 0.8329, 0.561], ["Ga", 0.001, 0.3343, 0.56], ["N", 0.0, 0.5, 0.547], ["N", 0.1667, 0.8333, 0.547], ["N", 0.0, 0.0, 0.547], ["N", 0.1667, 0.3333, 0.547], ["N", 0.3333, 0.6667, 0.547], ["N", 0.3333, 0.1667, 0.547], ["N", 0.5, 0.5, 0.547], ["N", 0.6667, 0.8333, 0.547], ["N", 0.5, 0.0, 0.547], ["N", 0.6667, 0.3333, 0.547], ["N", 0.8333, 0.6667, 0.547], ["N", 0.8333, 0.1667, 0.547], ["Ga", 0.0, 0.5, 0.5039], ["Ga", 0.1667, 0.8333, 0.5039], ["Ga", 0.0, 0.0, 0.5039], ["Ga", 0.1667, 0.3333, 0.5039], ["Ga", 0.3333, 0.6667, 0.5039], ["Ga", 0.3333, 0.1667, 0.5039], ["Ga", 0.5, 0.5, 0.5039], ["Ga", 0.6667, 0.8333, 0.5039], ["Ga", 0.5, 0.0, 0.5039], ["Ga", 0.6667, 0.3333, 0.5039], ["Ga", 0.8333, 0.6667, 0.5039], ["Ga", 0.8333, 0.1667, 0.5039], ["N", 0.1667, 0.6667, 0.4898], ["N", 0.3333, 1.0, 0.4898], ["N", 0.1667, 0.1667, 0.4898], ["N", 0.3333, 0.5, 0.4898], ["N", 0.5, 0.8333, 0.4898], ["N", 0.5, 0.3333, 0.4898], ["N", 0.6667, 0.6667, 0.4898], ["N", 0.8333, 1.0, 0.4898], ["N", 0.6667, 0.1667, 0.4898], ["N", 0.8333, 0.5, 0.4898], ["N", 0.0, 0.8333, 0.4898], ["N", 1.0, 0.3333, 0.4898], ["Ga", 0.1667, 0.6667, 0.4466], ["Ga", 0.3333, 1.0, 0.4466], ["Ga", 0.1667, 0.1667, 0.4466], ["Ga", 0.3333, 0.5, 0.4466], ["Ga", 0.5, 0.8333, 0.4466], ["Ga", 0.5, 0.3333, 0.4466], ["Ga", 0.6667, 0.6667, 0.4466], ["Ga", 0.8333, 1.0, 0.4466], ["Ga", 0.6667, 0.1667, 0.4466], ["Ga", 0.8333, 0.5, 0.4466], ["Ga", 0.0, 0.8333, 0.4466], ["Ga", 1.0, 0.3333, 0.4466], ["N", 0.0, 0.5, 0.4325], ["N", 0.1667, 0.8333, 0.4325], ["N", 0.0, 0.0, 0.4325], ["N", 0.1667, 0.3333, 0.4325], ["N", 0.3333, 0.6667, 0.4325], ["N", 0.3333, 0.1667, 0.4325], ["N", 0.5, 0.5, 0.4325], ["N", 0.6667, 0.8333, 0.4325], ["N", 0.5, 0.0, 0.4325], ["N", 0.6667, 0.3333, 0.4325], ["N", 0.8333, 0.6667, 0.4325], ["N", 0.8333, 0.1667, 0.4325], ["Ga", 0.0, 0.5, 0.3894], ["Ga", 0.1667, 0.8333, 0.3894], ["Ga", 0.0, 0.0, 0.3894], ["Ga", 0.1667, 0.3333, 0.3894], ["Ga", 0.3333, 0.6667, 0.3894], ["Ga", 0.3333, 0.1667, 0.3894], ["Ga", 0.5, 0.5, 0.3894], ["Ga", 0.6667, 0.8333, 0.3894], ["Ga", 0.5, 0.0, 0.3894], ["Ga", 0.6667, 0.3333, 0.3894], ["Ga", 0.8333, 0.6667, 0.3894], ["Ga", 0.8333, 0.1667, 0.3894], ["N", 0.1667, 0.6667, 0.3753], ["N", 0.3333, 1.0, 0.3753], ["N", 0.1667, 0.1667, 0.3753], ["N", 0.3333, 0.5, 0.3753], ["N", 0.5, 0.8333, 0.3753], ["N", 0.5, 0.3333, 0.3753], ["N", 0.6667, 0.6667, 0.3753], ["N", 0.8333, 1.0, 0.3753], ["N", 0.6667, 0.1667, 0.3753], ["N", 0.8333, 0.5, 0.3753], ["N", 0.0, 0.8333, 0.3753], ["N", 1.0, 0.3333, 0.3753], ["H", 0.3333, 1.0, 0.3528], ["H", 0.1667, 0.1667, 0.3528], ["H", 0.3333, 0.5, 0.3528], ["H", 0.5, 0.8333, 0.3528], ["H", 0.6667, 0.6667, 0.3528], ["H", 0.6667, 0.1667, 0.3528], ["H", 0.8333, 0.5, 0.3528], ["H", 0.0, 0.8333, 0.3528], ["H", 1.0, 0.3333, 0.3528], ["Ga", 0.995, 0.4987, 0.0012], ["Ga", 0.1597, 0.831, 0.9979], ["Ga", 0.0006, 0.003, 0.9997], ["Ga", 0.1664, 0.3383, 0.0004], ["Ga", 0.3314, 0.6679, 0.0016], ["Ga", 0.3306, 0.168, 0.9987], ["Ga", 0.4991, 0.5003, 0.9985], ["Ga", 0.669, 0.8329, 0.9952], ["Ga", 0.4979, 0.9986, 0.0007], ["Ga", 0.6499, 0.3197, 0.0022], ["Ga", 0.8298, 0.6655, 0.0025], ["Ga", 0.8406, 0.1752, 0.0023], ["N", 0.1613, 0.6672, 0.0142], ["N", 0.3286, 0.9985, 0.0122], ["N", 0.1667, 0.1689, 0.0147], ["N", 0.3351, 0.5029, 0.0138], ["N", 0.504, 0.8332, 0.0135], ["N", 0.4916, 0.3333, 0.0153], ["N", 0.6649, 0.669, 0.0137], ["N", 0.8308, 0.0003, 0.0123], ["N", 0.6657, 0.1616, 0.0156], ["N", 0.8234, 0.4925, 0.0134], ["N", 0.9962, 0.8333, 0.014], ["N", 0.0041, 0.3405, 0.0164], ["Ga", 0.1662, 0.6672, 0.0572], ["Ga", 0.3325, 0.0001, 0.0564], ["Ga", 0.1671, 0.1672, 0.0571], ["Ga", 0.3339, 0.5, 0.0569], ["Ga", 0.5019, 0.8334, 0.0566], ["Ga", 0.498, 0.3335, 0.0576], ["Ga", 0.6655, 0.6674, 0.0568], ["Ga", 0.8322, 0.9988, 0.0563], ["Ga", 0.6665, 0.1655, 0.0579], ["Ga", 0.8321, 0.4986, 0.0573], ["Ga", 0.0004, 0.8342, 0.0571], ["Ga", 0.0013, 0.3345, 0.0583], ["N", 0.0, 0.5, 0.0713], ["N", 0.1667, 0.8333, 0.0713], ["N", 0.0, 0.0, 0.0713], ["N", 0.1667, 0.3333, 0.0713], ["N", 0.3333, 0.6667, 0.0713], ["N", 0.3333, 0.1667, 0.0713], ["N", 0.5, 0.5, 0.0713], ["N", 0.6667, 0.8333, 0.0713], ["N", 0.5, 0.0, 0.0713], ["N", 0.6667, 0.3333, 0.0713], ["N", 0.8333, 0.6667, 0.0713], ["N", 0.8333, 0.1667, 0.0713], ["Ga", 0.0, 0.5, 0.1145], ["Ga", 0.1667, 0.8333, 0.1145], ["Ga", 0.0, 0.0, 0.1145], ["Ga", 0.1667, 0.3333, 0.1145], ["Ga", 0.3333, 0.6667, 0.1145], ["Ga", 0.3333, 0.1667, 0.1145], ["Ga", 0.5, 0.5, 0.1145], ["Ga", 0.6667, 0.8333, 0.1145], ["Ga", 0.5, 0.0, 0.1145], ["Ga", 0.6667, 0.3333, 0.1145], ["Ga", 0.8333, 0.6667, 0.1145], ["Ga", 0.8333, 0.1667, 0.1145], ["N", 0.1667, 0.6667, 0.1286], ["N", 0.3333, 1.0, 0.1286], ["N", 0.1667, 0.1667, 0.1286], ["N", 0.3333, 0.5, 0.1286], ["N", 0.5, 0.8333, 0.1286], ["N", 0.5, 0.3333, 0.1286], ["N", 0.6667, 0.6667, 0.1286], ["N", 0.8333, 1.0, 0.1286], ["N", 0.6667, 0.1667, 0.1286], ["N", 0.8333, 0.5, 0.1286], ["N", 0.0, 0.8333, 0.1286], ["N", 1.0, 0.3333, 0.1286], ["Ga", 0.1667, 0.6667, 0.1717], ["Ga", 0.3333, 1.0, 0.1717], ["Ga", 0.1667, 0.1667, 0.1717], ["Ga", 0.3333, 0.5, 0.1717], ["Ga", 0.5, 0.8333, 0.1717], ["Ga", 0.5, 0.3333, 0.1717], ["Ga", 0.6667, 0.6667, 0.1717], ["Ga", 0.8333, 1.0, 0.1717], ["Ga", 0.6667, 0.1667, 0.1717], ["Ga", 0.8333, 0.5, 0.1717], ["Ga", 0.0, 0.8333, 0.1717], ["Ga", 1.0, 0.3333, 0.1717], ["N", 0.0, 0.5, 0.1858], ["N", 0.1667, 0.8333, 0.1858], ["N", 0.0, 0.0, 0.1858], ["N", 0.1667, 0.3333, 0.1858], ["N", 0.3333, 0.6667, 0.1858], ["N", 0.3333, 0.1667, 0.1858], ["N", 0.5, 0.5, 0.1858], ["N", 0.6667, 0.8333, 0.1858], ["N", 0.5, 0.0, 0.1858], ["N", 0.6667, 0.3333, 0.1858], ["N", 0.8333, 0.6667, 0.1858], ["N", 0.8333, 0.1667, 0.1858], ["Ga", 0.0, 0.5, 0.229], ["Ga", 0.1667, 0.8333, 0.229], ["Ga", 0.0, 0.0, 0.229], ["Ga", 0.1667, 0.3333, 0.229], ["Ga", 0.3333, 0.6667, 0.229], ["Ga", 0.3333, 0.1667, 0.229], ["Ga", 0.5, 0.5, 0.229], ["Ga", 0.6667, 0.8333, 0.229], ["Ga", 0.5, 0.0, 0.229], ["Ga", 0.6667, 0.3333, 0.229], ["Ga", 0.8333, 0.6667, 0.229], ["Ga", 0.8333, 0.1667, 0.229], ["N", 0.1667, 0.6667, 0.2431], ["N", 0.3333, 1.0, 0.2431], ["N", 0.1667, 0.1667, 0.2431], ["N", 0.3333, 0.5, 0.2431], ["N", 0.5, 0.8333, 0.2431], ["N", 0.5, 0.3333, 0.2431], ["N", 0.6667, 0.6667, 0.2431], ["N", 0.8333, 1.0, 0.2431], ["N", 0.6667, 0.1667, 0.2431], ["N", 0.8333, 0.5, 0.2431], ["N", 0.0, 0.8333, 0.2431], ["N", 1.0, 0.3333, 0.2431], ["H", 0.3333, 1.0, 0.2655], ["H", 0.1667, 0.1667, 0.2655], ["H", 0.3333, 0.5, 0.2655], ["H", 0.5, 0.8333, 0.2655], ["H", 0.6667, 0.6667, 0.2655], ["H", 0.6667, 0.1667, 0.2655], ["H", 0.8333, 0.5, 0.2655], ["H", 0.0, 0.8333, 0.2655], ["H", 1.0, 0.3333, 0.2655], ["O", 0.3123, 0.8447, 0.917], ["Si", 0.4059, 0.823, 0.9417], ["O", 0.9562, 0.1717, 0.7552], ["O", 0.4588, 0.6768, 0.7563], ["N", 0.3184, 0.1648, 0.6628], ["O", 0.7277, 0.0338, 0.9247], ["O", 0.0651, 0.2229, 0.8086], ["O", 0.5097, 0.9666, 0.9593], ["O", 0.781, 0.144, 0.7931], ["O", 0.6893, 0.6249, 0.9081], ["O", 0.1787, 0.0623, 0.7796], ["N", 0.5334, 0.4978, 0.9575], ["Zr", 0.7053, 0.2671, 0.876], ["Si", 0.8673, 0.5465, 0.9416], ["Zr", 0.1126, 0.8105, 0.916], ["N", 0.626, 0.6336, 0.8333], ["O", 0.6777, 0.3604, 0.7518], ["O", 0.1321, 0.8309, 0.9582], ["Si", 0.4734, 0.5435, 0.6954], ["Si", 0.3308, 0.8177, 0.6729], ["O", 0.3827, 0.5934, 0.8598], ["Si", 0.6517, 0.0095, 0.8093], ["N", 0.196, 0.8311, 0.7589], ["Zr", 0.6275, 0.7245, 0.7892], ["O", 0.7413, 0.4509, 0.8611], ["O", 0.9384, 0.625, 0.9113], ["Si", 0.368, 0.2439, 0.8641], ["Zr", 0.4048, 0.8565, 0.7534], ["Si", 0.0481, 0.7878, 0.68], ["N", 0.4921, 0.9406, 0.66], ["Zr", 0.7398, 0.23, 0.7382], ["O", 0.4442, 0.3089, 0.7771], ["Si", 0.3243, 0.5449, 0.7711], ["O", 0.5611, 0.0759, 0.822], ["O", 0.4211, 0.3191, 0.8956], ["O", 0.8393, 0.1488, 0.6564], ["O", 0.0435, 0.6905, 0.7078], ["O", 0.4237, 0.8907, 0.8598], ["O", 0.2164, 0.6047, 0.773], ["Zr", 0.5142, 0.2941, 0.6832], ["O", 0.7201, 0.8646, 0.8863], ["N", 0.1914, 0.8286, 0.6597], ["N", 0.6297, 0.2149, 0.7006], ["N", 0.6874, 0.7984, 0.9521], ["Si", 0.8665, 0.0245, 0.6697], ["O", 0.855, 0.31, 0.9077], ["O", 0.5741, 0.7068, 0.699], ["O", 0.7333, 0.8856, 0.6568], ["N", 0.9225, 0.347, 0.7097], ["O", 0.95, 0.8096, 0.744], ["Si", 0.2566, 0.9678, 0.7824], ["Si", 0.7838, 0.9972, 0.8629], ["O", 0.8581, 0.2507, 0.965], ["Si", 0.6716, 0.6413, 0.9432], ["O", 0.3224, 0.6902, 0.962], ["O", 0.9692, 0.5842, 0.7606], ["Si", 0.1051, 0.7697, 0.8373], ["Si", 0.0402, 0.733, 0.743], ["O", 0.8219, 0.651, 0.9596], ["O", 0.5013, 0.4851, 0.6636], ["O", 0.1334, 0.3508, 0.6576], ["Zr", 0.1265, 0.4775, 0.6855], ["Zr", 0.5843, 0.8953, 0.6968], ["O", 0.0447, 0.9324, 0.9013], ["Si", 0.5667, 0.4143, 0.7557], ["O", 0.9067, 0.7238, 0.6605], ["Si", 0.4111, 0.0031, 0.8396], ["N", 0.2537, 0.3771, 0.7601], ["Si", 0.6685, 0.8715, 0.9204], ["Si", 0.0573, 0.5559, 0.7852], ["O", 0.6749, 0.3765, 0.6544], ["Si", 0.144, 0.1852, 0.9475], ["Zr", 0.4986, 0.3201, 0.9352], ["O", 0.2982, 0.1933, 0.9557], ["O", 0.4937, 0.7877, 0.9159], ["Zr", 0.8068, 0.3065, 0.674], ["O", 0.4463, 0.1528, 0.856], ["O", 0.5458, 0.8725, 0.7905], ["O", 0.172, 0.5421, 0.9059], ["O", 0.3874, 0.5444, 0.8039], ["N", 0.2501, 0.9212, 0.8207], ["O", 0.42, 0.0349, 0.7722], ["N", 0.3704, 0.8083, 0.7088], ["Si", 0.9536, 0.2308, 0.7877], ["O", 0.9762, 0.3883, 0.7879], ["O", 0.6364, 0.5744, 0.7666], ["Zr", 0.3209, 0.7068, 0.8816], ["O", 0.9864, 0.5231, 0.9587], ["O", 0.0238, 0.038, 0.9602], ["O", 0.7217, 0.9362, 0.83], ["O", 0.0874, 0.9414, 0.6956], ["O", 0.8477, 0.0029, 0.7047], ["O", 0.7484, 0.1208, 0.8644], ["Zr", 0.6854, 0.1751, 0.9412], ["Zr", 0.7648, 0.6384, 0.8644], ["N", 0.1481, 0.3319, 0.9592], ["O", 0.9497, 0.0613, 0.8655], ["O", 0.6171, 0.0051, 0.7352], ["O", 0.9806, 0.4851, 0.656], ["O", 0.1116, 0.1921, 0.9118], ["N", 0.3032, 0.4823, 0.7041], ["O", 0.7901, 0.8858, 0.771], ["O", 0.2049, 0.1212, 0.8642], ["O", 0.1822, 0.1914, 0.7116], ["O", 0.9541, 0.7588, 0.8442], ["Si", 0.0741, 0.075, 0.8858], ["O", 0.7229, 0.4042, 0.9389], ["Zr", 0.0407, 0.3938, 0.9313], ["Zr", 0.2634, 0.261, 0.7974], ["Si", 0.1673, 0.0978, 0.6815], ["O", 0.5462, 0.2125, 0.9686], ["O", 0.2931, 0.6575, 0.6588], ["O", 0.0249, 0.0633, 0.6581], ["Zr", 0.9406, 0.984, 0.744], ["Si", 0.4489, 0.5288, 0.837], ["N", 0.3786, 0.3531, 0.8375], ["Si", 0.2902, 0.3514, 0.7255], ["N", 0.4767, 0.4044, 0.7198], ["O", 0.5675, 0.1911, 0.9081], ["O", 0.1566, 0.7463, 0.8696], ["O", 0.0732, 0.6358, 0.816]]}, "structure_after_r2scan": {"lattice_angstrom": [[9.567, 5.524, 0.0], [-9.567, 5.524, 0.0], [0.0, 0.0, 45.375]], "sites_fractional": [["Ga", 0.0022, 0.5024, 0.6164], ["Ga", 0.1741, 0.8339, 0.619], ["Ga", 0.0081, 0.0053, 0.6147], ["Ga", 0.1654, 0.3351, 0.6189], ["Ga", 0.3317, 0.6642, 0.6182], ["Ga", 0.3319, 0.1627, 0.6205], ["Ga", 0.5018, 0.499, 0.6217], ["Ga", 0.6717, 0.8352, 0.6179], ["Ga", 0.5016, 0.9924, 0.6212], ["Ga", 0.6678, 0.3405, 0.6147], ["Ga", 0.8454, 0.6735, 0.6218], ["Ga", 0.8374, 0.1658, 0.6144], ["N", 0.1686, 0.6667, 0.6028], ["N", 0.3399, 0.0019, 0.6048], ["N", 0.1724, 0.1724, 0.604], ["N", 0.3371, 0.4996, 0.6057], ["N", 0.5031, 0.8279, 0.6038], ["N", 0.4956, 0.3327, 0.6047], ["N", 0.6721, 0.6654, 0.6073], ["N", 0.8386, 0.0001, 0.6025], ["N", 0.6672, 0.1665, 0.6054], ["N", 0.8372, 0.5074, 0.6035], ["N", 0.0079, 0.8382, 0.6044], ["N", 0.0006, 0.334, 0.6026], ["Ga", 0.1673, 0.6672, 0.5607], ["Ga", 0.3344, 0.0005, 0.562], ["Ga", 0.1687, 0.1685, 0.561], ["Ga", 0.3345, 0.5004, 0.562], ["Ga", 0.5, 0.8326, 0.5613], ["Ga", 0.4976, 0.3332, 0.5615], ["Ga", 0.6675, 0.6656, 0.5626], ["Ga", 0.8336, 0.9994, 0.5599], ["Ga", 0.6652, 0.1655, 0.5613], ["Ga", 0.8347, 0.5023, 0.5609], ["Ga", 0.0011, 0.8329, 0.5613], ["Ga", 0.0009, 0.3342, 0.5603], ["N", 0.0, 0.5, 0.547], ["N", 0.1667, 0.8333, 0.547], ["N", 0.0, 0.0, 0.547], ["N", 0.1667, 0.3333, 0.547], ["N", 0.3333, 0.6667, 0.547], ["N", 0.3333, 0.1667, 0.547], ["N", 0.5, 0.5, 0.547], ["N", 0.6667, 0.8333, 0.547], ["N", 0.5, 0.0, 0.547], ["N", 0.6667, 0.3333, 0.547], ["N", 0.8333, 0.6667, 0.547], ["N", 0.8333, 0.1667, 0.547], ["Ga", 0.0, 0.5, 0.5039], ["Ga", 0.1667, 0.8333, 0.5039], ["Ga", 0.0, 0.0, 0.5039], ["Ga", 0.1667, 0.3333, 0.5039], ["Ga", 0.3333, 0.6667, 0.5039], ["Ga", 0.3333, 0.1667, 0.5039], ["Ga", 0.5, 0.5, 0.5039], ["Ga", 0.6667, 0.8333, 0.5039], ["Ga", 0.5, 0.0, 0.5039], ["Ga", 0.6667, 0.3333, 0.5039], ["Ga", 0.8333, 0.6667, 0.5039], ["Ga", 0.8333, 0.1667, 0.5039], ["N", 0.1667, 0.6667, 0.4898], ["N", 0.3333, 1.0, 0.4898], ["N", 0.1667, 0.1667, 0.4898], ["N", 0.3333, 0.5, 0.4898], ["N", 0.5, 0.8333, 0.4898], ["N", 0.5, 0.3333, 0.4898], ["N", 0.6667, 0.6667, 0.4898], ["N", 0.8333, 1.0, 0.4898], ["N", 0.6667, 0.1667, 0.4898], ["N", 0.8333, 0.5, 0.4898], ["N", 0.0, 0.8333, 0.4898], ["N", 1.0, 0.3333, 0.4898], ["Ga", 0.1667, 0.6667, 0.4466], ["Ga", 0.3333, 1.0, 0.4466], ["Ga", 0.1667, 0.1667, 0.4466], ["Ga", 0.3333, 0.5, 0.4466], ["Ga", 0.5, 0.8333, 0.4466], ["Ga", 0.5, 0.3333, 0.4466], ["Ga", 0.6667, 0.6667, 0.4466], ["Ga", 0.8333, 1.0, 0.4466], ["Ga", 0.6667, 0.1667, 0.4466], ["Ga", 0.8333, 0.5, 0.4466], ["Ga", 0.0, 0.8333, 0.4466], ["Ga", 1.0, 0.3333, 0.4466], ["N", 0.0, 0.5, 0.4325], ["N", 0.1667, 0.8333, 0.4325], ["N", 0.0, 0.0, 0.4325], ["N", 0.1667, 0.3333, 0.4325], ["N", 0.3333, 0.6667, 0.4325], ["N", 0.3333, 0.1667, 0.4325], ["N", 0.5, 0.5, 0.4325], ["N", 0.6667, 0.8333, 0.4325], ["N", 0.5, 0.0, 0.4325], ["N", 0.6667, 0.3333, 0.4325], ["N", 0.8333, 0.6667, 0.4325], ["N", 0.8333, 0.1667, 0.4325], ["Ga", 0.0, 0.5, 0.3894], ["Ga", 0.1667, 0.8333, 0.3894], ["Ga", 0.0, 0.0, 0.3894], ["Ga", 0.1667, 0.3333, 0.3894], ["Ga", 0.3333, 0.6667, 0.3894], ["Ga", 0.3333, 0.1667, 0.3894], ["Ga", 0.5, 0.5, 0.3894], ["Ga", 0.6667, 0.8333, 0.3894], ["Ga", 0.5, 0.0, 0.3894], ["Ga", 0.6667, 0.3333, 0.3894], ["Ga", 0.8333, 0.6667, 0.3894], ["Ga", 0.8333, 0.1667, 0.3894], ["N", 0.1667, 0.6667, 0.3753], ["N", 0.3333, 1.0, 0.3753], ["N", 0.1667, 0.1667, 0.3753], ["N", 0.3333, 0.5, 0.3753], ["N", 0.5, 0.8333, 0.3753], ["N", 0.5, 0.3333, 0.3753], ["N", 0.6667, 0.6667, 0.3753], ["N", 0.8333, 1.0, 0.3753], ["N", 0.6667, 0.1667, 0.3753], ["N", 0.8333, 0.5, 0.3753], ["N", 0.0, 0.8333, 0.3753], ["N", 1.0, 0.3333, 0.3753], ["H", 0.3333, 1.0, 0.3528], ["H", 0.1667, 0.1667, 0.3528], ["H", 0.3333, 0.5, 0.3528], ["H", 0.5, 0.8333, 0.3528], ["H", 0.6667, 0.6667, 0.3528], ["H", 0.6667, 0.1667, 0.3528], ["H", 0.8333, 0.5, 0.3528], ["H", 0.0, 0.8333, 0.3528], ["H", 1.0, 0.3333, 0.3528], ["Ga", 0.9946, 0.4987, 0.0014], ["Ga", 0.1588, 0.8303, 0.9978], ["Ga", 0.0004, 0.0027, 0.9998], ["Ga", 0.1658, 0.3375, 0.9999], ["Ga", 0.3309, 0.6681, 0.0016], ["Ga", 0.3307, 0.1675, 0.9985], ["Ga", 0.4986, 0.5001, 0.9985], ["Ga", 0.6686, 0.8321, 0.9951], ["Ga", 0.4969, 0.9983, 0.0005], ["Ga", 0.649, 0.3195, 0.0017], ["Ga", 0.8293, 0.6655, 0.0024], ["Ga", 0.8395, 0.1748, 0.0021], ["N", 0.1608, 0.6671, 0.0143], ["N", 0.3278, 0.9978, 0.0122], ["N", 0.1669, 0.1689, 0.0146], ["N", 0.3343, 0.5026, 0.0137], ["N", 0.5037, 0.8333, 0.0136], ["N", 0.4913, 0.333, 0.0152], ["N", 0.6647, 0.6689, 0.0138], ["N", 0.8305, 0.0001, 0.0124], ["N", 0.6648, 0.1615, 0.0154], ["N", 0.8228, 0.4925, 0.0134], ["N", 0.9958, 0.8331, 0.014], ["N", 0.0035, 0.3402, 0.0161], ["Ga", 0.1661, 0.6673, 0.0571], ["Ga", 0.3322, 1.0, 0.0563], ["Ga", 0.1672, 0.1674, 0.057], ["Ga", 0.3337, 0.4999, 0.0567], ["Ga", 0.5019, 0.8335, 0.0566], ["Ga", 0.4979, 0.3334, 0.0575], ["Ga", 0.6654, 0.6674, 0.0567], ["Ga", 0.8321, 0.9988, 0.0562], ["Ga", 0.6663, 0.1655, 0.0578], ["Ga", 0.8318, 0.4986, 0.0573], ["Ga", 0.0003, 0.8341, 0.057], ["Ga", 0.0013, 0.3345, 0.0581], ["N", 0.0, 0.5, 0.0713], ["N", 0.1667, 0.8333, 0.0713], ["N", 0.0, 0.0, 0.0713], ["N", 0.1667, 0.3333, 0.0713], ["N", 0.3333, 0.6667, 0.0713], ["N", 0.3333, 0.1667, 0.0713], ["N", 0.5, 0.5, 0.0713], ["N", 0.6667, 0.8333, 0.0713], ["N", 0.5, 0.0, 0.0713], ["N", 0.6667, 0.3333, 0.0713], ["N", 0.8333, 0.6667, 0.0713], ["N", 0.8333, 0.1667, 0.0713], ["Ga", 0.0, 0.5, 0.1145], ["Ga", 0.1667, 0.8333, 0.1145], ["Ga", 0.0, 0.0, 0.1145], ["Ga", 0.1667, 0.3333, 0.1145], ["Ga", 0.3333, 0.6667, 0.1145], ["Ga", 0.3333, 0.1667, 0.1145], ["Ga", 0.5, 0.5, 0.1145], ["Ga", 0.6667, 0.8333, 0.1145], ["Ga", 0.5, 0.0, 0.1145], ["Ga", 0.6667, 0.3333, 0.1145], ["Ga", 0.8333, 0.6667, 0.1145], ["Ga", 0.8333, 0.1667, 0.1145], ["N", 0.1667, 0.6667, 0.1286], ["N", 0.3333, 1.0, 0.1286], ["N", 0.1667, 0.1667, 0.1286], ["N", 0.3333, 0.5, 0.1286], ["N", 0.5, 0.8333, 0.1286], ["N", 0.5, 0.3333, 0.1286], ["N", 0.6667, 0.6667, 0.1286], ["N", 0.8333, 1.0, 0.1286], ["N", 0.6667, 0.1667, 0.1286], ["N", 0.8333, 0.5, 0.1286], ["N", 0.0, 0.8333, 0.1286], ["N", 1.0, 0.3333, 0.1286], ["Ga", 0.1667, 0.6667, 0.1717], ["Ga", 0.3333, 1.0, 0.1717], ["Ga", 0.1667, 0.1667, 0.1717], ["Ga", 0.3333, 0.5, 0.1717], ["Ga", 0.5, 0.8333, 0.1717], ["Ga", 0.5, 0.3333, 0.1717], ["Ga", 0.6667, 0.6667, 0.1717], ["Ga", 0.8333, 1.0, 0.1717], ["Ga", 0.6667, 0.1667, 0.1717], ["Ga", 0.8333, 0.5, 0.1717], ["Ga", 0.0, 0.8333, 0.1717], ["Ga", 1.0, 0.3333, 0.1717], ["N", 0.0, 0.5, 0.1858], ["N", 0.1667, 0.8333, 0.1858], ["N", 0.0, 0.0, 0.1858], ["N", 0.1667, 0.3333, 0.1858], ["N", 0.3333, 0.6667, 0.1858], ["N", 0.3333, 0.1667, 0.1858], ["N", 0.5, 0.5, 0.1858], ["N", 0.6667, 0.8333, 0.1858], ["N", 0.5, 0.0, 0.1858], ["N", 0.6667, 0.3333, 0.1858], ["N", 0.8333, 0.6667, 0.1858], ["N", 0.8333, 0.1667, 0.1858], ["Ga", 0.0, 0.5, 0.229], ["Ga", 0.1667, 0.8333, 0.229], ["Ga", 0.0, 0.0, 0.229], ["Ga", 0.1667, 0.3333, 0.229], ["Ga", 0.3333, 0.6667, 0.229], ["Ga", 0.3333, 0.1667, 0.229], ["Ga", 0.5, 0.5, 0.229], ["Ga", 0.6667, 0.8333, 0.229], ["Ga", 0.5, 0.0, 0.229], ["Ga", 0.6667, 0.3333, 0.229], ["Ga", 0.8333, 0.6667, 0.229], ["Ga", 0.8333, 0.1667, 0.229], ["N", 0.1667, 0.6667, 0.2431], ["N", 0.3333, 1.0, 0.2431], ["N", 0.1667, 0.1667, 0.2431], ["N", 0.3333, 0.5, 0.2431], ["N", 0.5, 0.8333, 0.2431], ["N", 0.5, 0.3333, 0.2431], ["N", 0.6667, 0.6667, 0.2431], ["N", 0.8333, 1.0, 0.2431], ["N", 0.6667, 0.1667, 0.2431], ["N", 0.8333, 0.5, 0.2431], ["N", 0.0, 0.8333, 0.2431], ["N", 1.0, 0.3333, 0.2431], ["H", 0.3333, 1.0, 0.2655], ["H", 0.1667, 0.1667, 0.2655], ["H", 0.3333, 0.5, 0.2655], ["H", 0.5, 0.8333, 0.2655], ["H", 0.6667, 0.6667, 0.2655], ["H", 0.6667, 0.1667, 0.2655], ["H", 0.8333, 0.5, 0.2655], ["H", 0.0, 0.8333, 0.2655], ["H", 1.0, 0.3333, 0.2655], ["O", 0.3096, 0.8418, 0.9169], ["Si", 0.4031, 0.8202, 0.9414], ["O", 0.9474, 0.1665, 0.7548], ["O", 0.4546, 0.6676, 0.7565], ["N", 0.3152, 0.1574, 0.6629], ["O", 0.7235, 0.0314, 0.9243], ["O", 0.0591, 0.2125, 0.8082], ["O", 0.5076, 0.9638, 0.9592], ["O", 0.7757, 0.1359, 0.7931], ["O", 0.6852, 0.6194, 0.9083], ["O", 0.1745, 0.0543, 0.7792], ["N", 0.532, 0.4955, 0.9578], ["Zr", 0.7028, 0.2646, 0.8755], ["Si", 0.8645, 0.543, 0.9422], ["Zr", 0.1085, 0.8042, 0.9158], ["N", 0.6194, 0.6264, 0.8338], ["O", 0.6761, 0.3511, 0.7528], ["O", 0.1285, 0.8255, 0.9581], ["Si", 0.4727, 0.5368, 0.6958], ["Si", 0.3261, 0.8102, 0.6731], ["O", 0.3741, 0.5836, 0.8598], ["Si", 0.6463, 0.0013, 0.8092], ["N", 0.192, 0.8232, 0.7589], ["Zr", 0.6212, 0.7142, 0.7896], ["O", 0.7366, 0.4489, 0.8617], ["O", 0.9351, 0.6183, 0.9117], ["Si", 0.3628, 0.235, 0.8644], ["Zr", 0.3994, 0.8469, 0.7537], ["Si", 0.0424, 0.7808, 0.6803], ["N", 0.4867, 0.9347, 0.6602], ["Zr", 0.7393, 0.2213, 0.7387], ["O", 0.4397, 0.2998, 0.7771], ["Si", 0.3199, 0.5363, 0.7712], ["O", 0.5568, 0.0689, 0.8218], ["O", 0.4165, 0.3131, 0.8956], ["O", 0.8377, 0.1444, 0.657], ["O", 0.0345, 0.6831, 0.7082], ["O", 0.4218, 0.8861, 0.8601], ["O", 0.2119, 0.5961, 0.7736], ["Zr", 0.5108, 0.2856, 0.6839], ["O", 0.718, 0.862, 0.8863], ["N", 0.1856, 0.8203, 0.6601], ["N", 0.6297, 0.2096, 0.7011], ["N", 0.6858, 0.7967, 0.9522], ["Si", 0.863, 0.0188, 0.6703], ["O", 0.851, 0.3087, 0.9076], ["O", 0.5746, 0.7, 0.6998], ["O", 0.7278, 0.8814, 0.6572], ["N", 0.9222, 0.3405, 0.7099], ["O", 0.9455, 0.8036, 0.7448], ["Si", 0.2529, 0.96, 0.7822], ["Si", 0.782, 0.9943, 0.8627], ["O", 0.8545, 0.2467, 0.9648], ["Si", 0.6692, 0.6391, 0.9432], ["O", 0.3204, 0.6887, 0.9621], ["O", 0.9643, 0.5775, 0.7612], ["Si", 0.1018, 0.7644, 0.8372], ["Si", 0.0349, 0.7257, 0.7434], ["O", 0.8196, 0.6489, 0.9597], ["O", 0.4991, 0.4797, 0.6637], ["O", 0.1326, 0.3415, 0.6579], ["Zr", 0.1253, 0.4689, 0.6859], ["Zr", 0.5801, 0.8867, 0.6968], ["O", 0.03, 0.9188, 0.9015], ["Si", 0.5651, 0.4057, 0.7562], ["O", 0.901, 0.7176, 0.6608], ["Si", 0.4078, 0.997, 0.8396], ["N", 0.2489, 0.3689, 0.76], ["Si", 0.6659, 0.8693, 0.9203], ["Si", 0.0529, 0.5491, 0.7857], ["O", 0.6698, 0.3688, 0.6549], ["Si", 0.141, 0.1817, 0.9472], ["Zr", 0.4957, 0.3182, 0.9352], ["O", 0.2964, 0.1919, 0.9557], ["O", 0.4911, 0.784, 0.916], ["Zr", 0.8063, 0.3039, 0.6747], ["O", 0.4443, 0.147, 0.8562], ["O", 0.5395, 0.8633, 0.7908], ["O", 0.1691, 0.5436, 0.907], ["O", 0.3839, 0.5356, 0.804], ["N", 0.247, 0.9145, 0.8207], ["O", 0.4159, 0.0261, 0.7719], ["N", 0.3674, 0.7997, 0.7089], ["Si", 0.9482, 0.2237, 0.7878], ["O", 0.9709, 0.3812, 0.7887], ["O", 0.6342, 0.5655, 0.7674], ["Zr", 0.3177, 0.7017, 0.8814], ["O", 0.984, 0.5201, 0.9593], ["O", 0.0225, 0.0347, 0.9604], ["O", 0.717, 0.9305, 0.8302], ["O", 0.0831, 0.9347, 0.6958], ["O", 0.8454, 0.9967, 0.7051], ["O", 0.7489, 0.1193, 0.8644], ["Zr", 0.6807, 0.1711, 0.9412], ["Zr", 0.7624, 0.6371, 0.8644], ["N", 0.145, 0.3284, 0.9588], ["O", 0.9478, 0.0558, 0.8648], ["O", 0.6134, 0.9954, 0.735], ["O", 0.9806, 0.4802, 0.6564], ["O", 0.1074, 0.1825, 0.9116], ["N", 0.3024, 0.476, 0.7044], ["O", 0.7856, 0.8802, 0.7719], ["O", 0.2018, 0.1076, 0.8654], ["O", 0.1811, 0.1848, 0.7117], ["O", 0.9512, 0.755, 0.8436], ["Si", 0.0679, 0.0641, 0.8859], ["O", 0.7202, 0.4003, 0.9406], ["Zr", 0.0361, 0.3911, 0.9313], ["Zr", 0.2596, 0.2527, 0.7973], ["Si", 0.1642, 0.0909, 0.6817], ["O", 0.5406, 0.2077, 0.9688], ["O", 0.2906, 0.6514, 0.6587], ["O", 0.0208, 0.0555, 0.6583], ["Zr", 0.9349, 0.9766, 0.745], ["Si", 0.4424, 0.5194, 0.8374], ["N", 0.3708, 0.3431, 0.8377], ["Si", 0.2891, 0.3449, 0.7258], ["N", 0.4761, 0.3987, 0.7202], ["O", 0.5675, 0.192, 0.9081], ["O", 0.1526, 0.7414, 0.8697], ["O", 0.0695, 0.6286, 0.8165]]}, "definitions": "The barrier for holes is the channel's valence edge less the insulator's, and that for electrons is the insulator's conduction edge less the channel's. By our own rule, the glass's valence edge passes over one filled level for every 20 anions, which in oxides usually puts it 0.2 to 0.7 eV under the highest, and with nitrogen can put it further. Its conduction edge passes over up to as many empty levels that are spread over fewer than ten atoms.", "run_times": ["r²SCAN and HSE06 on the channel's crystal (4 atoms): 11 s on 16 vCPUs (Intel Xeon).", "melt, quench and vibrations of the glass with PET-MAD, 6 runs (113 atoms): 2,945 to 4,755 s each on 4 vCPUs (AMD EPYC).", "r²SCAN relaxation of the glass in the DFT code, 6 runs (113 atoms): 124 to 334 s each on 16 vCPUs (AMD EPYC, Intel Xeon).", "levels of the glass in the DFT code, once with HSE06 and twice with dielectric-dependent PBE0, 6 runs (113 atoms): 223 to 421 s each on 16 vCPUs (AMD EPYC, Intel Xeon).", "melt and quench of the insulator on the channel with PET-MAD, 10 runs (289 atoms): 1,328 to 1,519 s each on 16 vCPUs (AMD EPYC).", "r²SCAN relaxation of the stack in the DFT code, 10 runs (379 atoms): 303 to 977 s each on 16 vCPUs (AMD EPYC, Intel Xeon)."]}